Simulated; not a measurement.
{"formula": "InAs", "space_group": "F-43m", "property": "point defect", "of": {"defect": "interstitial Zn"}, "method": {"name": "HSE06 supercell at one k-point, with the atoms relaxed from where r²SCAN+rVV10 left them after a search in PBEsol, and corrected for its size, with r²SCAN+rVV10's changes of energy in a larger supercell of 128 atoms", "program": "VASP 6.6.1, with our DFT code for the band gap and the permittivities, and pydefect 0.10.1 for the correction", "known_error": "This sort of defect wasn't checked systematically, but donors' levels deeper than 0.1 eV were 0.3 eV from measured ones on average, and anion vacancies' 0.5 eV; those tests had no larger supercell and no relaxation in the hybrid. This method failed a later check on impurities in Ge, which was that check's only host with a gap under 1 eV. It missed 9 of 19 measured levels, and we allowed at most a fifth. With each missed one put at a band edge, it was off by 31% of the gap on average, and a guess of mid-gap by 24%. That leaves out 11 more, which it hadn't settled or hadn't been run for."}, "notes": ["Charges from +2 to −2 were calculated, in a supercell of 54 atoms whose images lie 12.9 Å apart. There, at one mean-value k-point, away from Γ, VASP relaxed 14 defect structures with PBEsol, and then, with r²SCAN+rVV10, the best at each charge that the defect held. A relaxation stops, often at its first step in the second functional, once it is predicted to gain under 4 meV more in the first or 8 meV in the second, and that gain is counted. One that runs out of steps may have up to 50 meV left. The size correction (after Kumagai and Oba) uses a static permittivity of 14.9, from our DFT code's perturbation theory with r²SCAN. That functional gives this crystal a direct gap of only 0.15 eV, so the permittivity is a rough one, from a coarse k-mesh that avoids the points of high symmetry.", "A shallow level's depth isn't the hybrid's own, since the model takes its mass and permittivity from the study in r²SCAN."], "caution": "Some of these results are doubtful; see the notes after them.", "structure": {"cell": {"a": 6.082}, "sites": [["In", "4a", 0, 0, 0], ["As", "4c", 0.25, 0.25, 0.25]], "relaxed_in": "r²SCAN+rVV10", "starting_structure": "a measured one from the Crystallography Open Database"}, "values": {"host_band_gap_eV": 0.43, "stable_charges": [2, 1, 0], "transition_levels": [{"charges": "+2/+1", "above_valence_band_eV": 0.41, "below_conduction_band_eV": 0.01, "kind": "shallow donor"}, {"charges": "+1/0", "above_valence_band_eV": 0.43, "below_conduction_band_eV": 0.0, "kind": "shallow donor"}]}, "ground_state": {"method": "r²SCAN+rVV10", "program": "our DFT code", "energy_above_hull_meV_per_atom": 0, "magnetic_order": "none"}, "notes_on_the_results": {"notes": ["VASP then relaxed the perfect cell and five of the defect's structures in HSE06, on the same lattice but without dispersion forces. The perfect cell's atoms hardly moved. The valence-band top is the perfect cell's highest level, moved by r²SCAN's step from its k-point to the true top, and the gap of 0.4 eV is HSE06's by our DFT code.", "With r²SCAN+rVV10, VASP also relaxed the states that are stable or nearly so in a larger supercell, of 128 atoms whose images lie 17.2 Å apart, and corrected them likewise. That changed their energies by −0.03 eV at +2 and +0.02 eV at +1. HSE06 wasn't run in that cell, and its energies at those charges are given the same changes.", "As the Fermi level rises through the gap, the defect's charge goes from +2 to +1, then 0. (+2/+1) is shallow: no deeper state of its electron was found, and a hydrogen-like model with a calculated band mass of 0.046 free-electron masses binds it by roughly 0.011 eV. (+1/0) is shallow: no deeper state of its electron was found, and a hydrogen-like model with a calculated band mass of 0.046 free-electron masses binds it by under 0.01 eV. No negative state was found to be stable in the gap.", "Counting from the valence-band top, the study from r²SCAN+rVV10's energies, in the same gap, has (+2/+1) shallow, about 0.011 eV from the conduction-band bottom by a hydrogen-like model; (+1/0) shallow, under 0.01 eV from the conduction-band bottom by a hydrogen-like model.", "At a charge of +2, it has 4 As at 2.58 to 2.62 Å and 3 In at 3.12 to 3.15 Å.", "The defect's own relaxation in HSE06 gained 0.00 eV at +2, 0.00 eV at +1, 0.01 eV at 0, 0.01 eV at −1 and 0.01 eV at −2.", "Only its likeliest places were calculated, so a lower one may have been missed. With so narrow a gap in r²SCAN the bands are far from parabolic, so the band mass is rough, and so is a shallow level's depth. Only the nearest neighbours are listed, so longer bonds may be left out.", "The functionals r²SCAN+rVV10, HSE06 and DD-RSH-CAM agree that this defect can turn positive (a donor level), and that it is stable at a charge of +2, +1 and 0. A level counts here however deep it is, and needn't dope the crystal. Of the levels that can be compared, (+2/+1) differs most: r²SCAN+rVV10, HSE06 and DD-RSH-CAM make it shallow by the same hydrogen-like model, and differ by 3% of the gap. These results aren't independent: each hybrid starts from r²SCAN+rVV10's structures and spins and tries no other charge, and r²SCAN+rVV10 takes HSE06's band edges.", "Across a series of dopants between the atoms in this crystal, r²SCAN+rVV10 and HSE06 only partly agree on the trend of the levels that both give as values. Among 6 dopants, 15 pairs of those levels have the same charges and lie at least 5% of the gap apart in some functional, and both put 11 of these pairs in the same order. That leaves out any level that one of them doesn't settle, on which they may agree less. On whether a dopant can turn positive, negative, both or neither anywhere in the gap, they agree for 11 of the 11 whose stable charges both give. DD-RSH-CAM has too few of those levels to be compared.", "The remaining notes are on the crystal's structure and ground state.", "In r²SCAN+rVV10, a gap as narrow as this crystal's is often half the real one, or less."]}, "run_times": {"this_property": ["Our DFT code, r²SCAN single point, 2 runs (2 atoms): 2 s (6×6×6 k-mesh) and 6 s (9×9×9 k-mesh) on 4 vCPUs (AMD EPYC 9R45).", "Our DFT code, r²SCAN single point with band energies, 4 runs (2 atoms, 7×7×7 k-mesh): from 3 s (bands at 2 k-points) to 5 s (bands at 4 k-points) on 4 vCPUs, summing to 16 s.", "Our DFT code, HSE06 single point with band energies, 2 runs (2 atoms, 7×7×7 k-mesh): 5 s (bands at 1 k-point) and 17 s (bands at 2 k-points) on 16 vCPUs (AMD EPYC).", "Our DFT code, r²SCAN DFPT permittivity and Born charges with their ground state (2 atoms, 5×5×5 k-mesh): 16 s on 4 vCPUs (Intel Xeon Platinum 8488C).", "Our DFT code, r²SCAN DFPT Γ-point phonons with their ground state (2 atoms, 5×5×5 k-mesh): 31 s on 4 vCPUs (Intel Xeon Platinum 8259CL).", "pydefect, finite-size charge corrections, 26 runs: 2 to 4 s each on 4 vCPUs, summing to 64 s.", "Its runs, timed or not, include those on the perfect crystal, and the semilocal search for the defect's structures."]}}